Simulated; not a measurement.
{"material": "amorphous Nb₀.₉Ga₀.₁O₂.₄ on InGaAs₂", "family": "amorphous insulators on silicon, germanium and other cubic channels", "design": {"channel": "InGaAs2", "host": "Nb", "guest": "Ga", "share": 0.1, "nitrogen": 0}, "what": "one cell of amorphous Nb₀.₉Ga₀.₁O₂.₄", "formula": "Ga3Nb27O72", "method": "Quenched from the melt with the learned potential PET-MAD, which also gave the vibrations, and relaxed with its cell in r²SCAN (our DFT code). The gap with vibrations is from one snapshot, so its difference from the gap at rest is noisy. A gap is at Γ. It passes over one filled level for every 20 anions, and up to as many empty ones that are spread over fewer than ten atoms. Our DFT code is version 0.2.0, and VASP is version 6.6.1, in our patched build r10. PET-MAD gives forces in two ways, as the gradient of its energy and by a quicker direct prediction, which needn't agree with it. This cell was quenched with the gradient, and the glasses in the method's own check against measurements with the direct forces. The optical permittivity is from r²SCAN in VASP.", "check_against_measurements": {"summary": "This method failed its check, against internal photoemission from one group on 12 channels and photoemission from seven groups on silicon. Between channels, a change in the insulator's conduction edge over the channel's valence edge was 0.68 eV off (root mean square), where 0.5 was allowed and predicting no change gives 0.70. A change of insulator was 0.69 eV off for electrons, against 0.64, and 0.87 for holes, against 0.92. Without silica, both were about twice as far off as predicting no change. Against internal photoemission, the conduction edges of insulators other than silica lay 0.5 eV too low on silicon, on average, and 0.5 eV too high on germanium. Barriers for holes were 0.7 eV too high on average, and Al₂O₃'s and HfO₂'s on silicon 0.9 to 2.3 eV too high. Nine of the alloy channels weren't compared, SiGe among them. The channel's gap, which the barrier for electrons subtracts, is unchecked, as are the density, the permittivity and the bonds.", "properties": {}}, "caveats": ["By our own rule, a cell is partly crystallised if its cations' strongest Bragg peak is over half a perfect crystal's. Glassy ones have 0.15 to 0.4 of it, and some lie between.", "The hybrid's gaps of these glasses can miss those of real films by about 2 eV either way. Silica's is 9.9 eV against a measured 8.9 (Afanas'ev and Stesmans, 2000)."], "quench_ps": 13.8, "partly_crystallised": false, "density_g_cm3": 3.842, "optical_permittivity_zz": 4.022, "gap_ev": {"r2scan": 3.498, "hse06": 4.525, "dielectric_dependent_pbe0": 5.275, "dielectric_dependent_pbe0_with_vibrations": 4.812}, "cations": {"Ga": {"anions_around": 4.333, "median_bond_angstrom": 1.846}, "Nb": {"anions_around": 5.259, "median_bond_angstrom": 1.935}}, "largest_force_left_ev_angstrom": 0.028, "structure_from_learned_potential": {"lattice_angstrom": [[11.874, 0.0, 0.0], [0.0, 11.874, 0.0], [0.0, 0.0, 11.874]], "sites_fractional": [["O", 0.2331, 0.2398, 0.9595], ["Nb", 0.0168, 0.7904, 0.254], ["Nb", 0.2432, 0.1988, 0.2688], ["Nb", 0.2784, 0.7991, 0.2284], ["O", 0.239, 0.0521, 0.6164], ["O", 0.087, 0.2124, 0.5375], ["O", 0.8907, 0.5807, 0.6368], ["Nb", 0.0564, 0.5829, 0.6614], ["Nb", 0.1222, 0.1257, 0.9833], ["O", 0.0019, 0.8427, 0.4048], ["O", 0.2977, 0.4496, 0.8253], ["O", 0.6602, 0.5364, 0.6961], ["Nb", 0.5157, 0.071, 0.8339], ["Nb", 0.317, 0.9895, 0.4793], ["O", 0.9118, 0.4936, 0.0319], ["O", 0.7063, 0.4833, 0.4967], ["O", 0.6188, 0.9988, 0.191], ["O", 0.4952, 0.3641, 0.7295], ["Nb", 0.0716, 0.8277, 0.5538], ["O", 0.9942, 0.0749, 0.0717], ["Nb", 0.4804, 0.0386, 0.138], ["Ga", 0.4845, 0.2003, 0.4002], ["O", 0.433, 0.3382, 0.9643], ["O", 0.6989, 0.8886, 0.3595], ["O", 0.3856, 0.6864, 0.2476], ["O", 0.4768, 0.5164, 0.5533], ["O", 0.219, 0.8513, 0.5329], ["O", 0.3179, 0.3584, 0.5946], ["O", 0.8394, 0.0993, 0.2437], ["Nb", 0.5287, 0.8256, 0.638], ["O", 0.2323, 0.0855, 0.387], ["O", 0.3285, 0.9032, 0.3337], ["Nb", 0.3871, 0.4286, 0.459], ["O", 0.7094, 0.2856, 0.6415], ["O", 0.4297, 0.9271, 0.8894], ["O", 0.7795, 0.2044, 0.0258], ["O", 0.2234, 0.5926, 0.6763], ["Nb", 0.7181, 0.0467, 0.3269], ["O", 0.4338, 0.7153, 0.6994], ["O", 0.923, 0.1583, 0.6676], ["O", 0.1188, 0.8811, 0.1898], ["O", 0.4149, 0.1361, 0.2392], ["Nb", 0.5935, 0.409, 0.6185], ["O", 0.0702, 0.6564, 0.5069], ["O", 0.2625, 0.5075, 0.4117], ["O", 0.7955, 0.6899, 0.4377], ["Nb", 0.8173, 0.1997, 0.5687], ["O", 0.6223, 0.1663, 0.3392], ["O", 0.0777, 0.0952, 0.8317], ["Ga", 0.132, 0.5809, 0.3899], ["O", 0.0463, 0.7413, 0.6913], ["O", 0.8587, 0.8055, 0.2158], ["Nb", 0.103, 0.1135, 0.6706], ["O", 0.8759, 0.3331, 0.8483], ["O", 0.2622, 0.7556, 0.0732], ["O", 0.4472, 0.8699, 0.5201], ["O", 0.1139, 0.2731, 0.3232], ["O", 0.1413, 0.4484, 0.9992], ["O", 0.0347, 0.9682, 0.6168], ["Nb", 0.3373, 0.6183, 0.7818], ["O", 0.1665, 0.7109, 0.3092], ["O", 0.4416, 0.081, 0.487], ["O", 0.8025, 0.5726, 0.2454], ["O", 0.0109, 0.6422, 0.1841], ["O", 0.2004, 0.9738, 0.962], ["Nb", 0.7397, 0.7421, 0.305], ["Nb", 0.3054, 0.8642, 0.9629], ["Nb", 0.7486, 0.6039, 0.5783], ["O", 0.1881, 0.2459, 0.7317], ["O", 0.7719, 0.0745, 0.4823], ["O", 0.5285, 0.3198, 0.4938], ["Nb", 0.9266, 0.5056, 0.1999], ["O", 0.6567, 0.39, 0.9047], ["O", 0.5604, 0.9597, 0.7198], ["Nb", 0.0403, 0.335, 0.4534], ["O", 0.3854, 0.9129, 0.1139], ["Nb", 0.2818, 0.387, 0.0282], ["O", 0.4746, 0.5753, 0.8681], ["O", 0.9079, 0.3362, 0.196], ["Nb", 0.8983, 0.1959, 0.1195], ["O", 0.2746, 0.7353, 0.8608], ["O", 0.6515, 0.1492, 0.8296], ["Nb", 0.4891, 0.5707, 0.2021], ["O", 0.0232, 0.4794, 0.3389], ["O", 0.5037, 0.1023, 0.9985], ["O", 0.4794, 0.4719, 0.3155], ["O", 0.4088, 0.1632, 0.7761], ["O", 0.6579, 0.7485, 0.5997], ["O", 0.3542, 0.2851, 0.3751], ["Nb", 0.3277, 0.3153, 0.7432], ["O", 0.599, 0.5195, 0.0923], ["O", 0.0735, 0.4441, 0.5602], ["O", 0.2739, 0.3329, 0.1699], ["Nb", 0.9886, 0.4124, 0.925], ["Nb", 0.5319, 0.4603, 0.9595], ["Ga", 0.7414, 0.2645, 0.8844], ["O", 0.3857, 0.5147, 0.0807], ["O", 0.0159, 0.2653, 0.0053], ["O", 0.1979, 0.1219, 0.1436], ["O", 0.6049, 0.6838, 0.2499], ["O", 0.8856, 0.2994, 0.4637], ["O", 0.0372, 0.5028, 0.8004]]}, "structure_after_r2scan": {"lattice_angstrom": [[12.017, -0.118, -0.156], [-0.118, 11.718, -0.222], [-0.156, -0.222, 11.884]], "sites_fractional": [["O", 0.2312, 0.2367, 0.9559], ["Nb", 0.0206, 0.7912, 0.2555], ["Nb", 0.2422, 0.1989, 0.2668], ["Nb", 0.2776, 0.7978, 0.2263], ["O", 0.2347, 0.0606, 0.6102], ["O", 0.0806, 0.2067, 0.5247], ["O", 0.895, 0.5794, 0.6315], ["Nb", 0.0582, 0.5805, 0.6625], ["Nb", 0.1203, 0.1238, 0.9783], ["O", 0.0053, 0.8391, 0.4075], ["O", 0.2992, 0.4488, 0.8271], ["O", 0.6709, 0.5386, 0.7033], ["Nb", 0.5084, 0.0725, 0.838], ["Nb", 0.3164, 0.9931, 0.4778], ["O", 0.9169, 0.4913, 0.0293], ["O", 0.6979, 0.487, 0.4977], ["O", 0.6123, 0.9966, 0.1931], ["O", 0.4961, 0.3649, 0.7338], ["Nb", 0.0757, 0.8247, 0.5567], ["O", 0.9959, 0.0714, 0.0702], ["Nb", 0.4777, 0.0399, 0.1386], ["Ga", 0.4839, 0.2018, 0.3985], ["O", 0.4285, 0.3357, 0.9591], ["O", 0.7056, 0.8895, 0.3559], ["O", 0.3872, 0.6876, 0.2441], ["O", 0.4762, 0.5193, 0.5689], ["O", 0.2197, 0.8542, 0.5328], ["O", 0.3212, 0.3562, 0.597], ["O", 0.8338, 0.1025, 0.2381], ["Nb", 0.5265, 0.8236, 0.6379], ["O", 0.2328, 0.0845, 0.3809], ["O", 0.3348, 0.9058, 0.3322], ["Nb", 0.3877, 0.4316, 0.4651], ["O", 0.7092, 0.2883, 0.6424], ["O", 0.4169, 0.9304, 0.8919], ["O", 0.7834, 0.1966, 0.0162], ["O", 0.2241, 0.5852, 0.675], ["Nb", 0.7188, 0.0487, 0.3249], ["O", 0.4323, 0.7174, 0.7019], ["O", 0.9265, 0.1696, 0.665], ["O", 0.1226, 0.8835, 0.1962], ["O", 0.4189, 0.1405, 0.2431], ["Nb", 0.5943, 0.4112, 0.6278], ["O", 0.0732, 0.6536, 0.508], ["O", 0.2654, 0.5112, 0.4183], ["O", 0.7989, 0.6941, 0.4441], ["Nb", 0.8189, 0.2075, 0.5676], ["O", 0.6232, 0.1659, 0.3476], ["O", 0.0786, 0.0951, 0.8255], ["Ga", 0.1374, 0.5817, 0.39], ["O", 0.0557, 0.7407, 0.6955], ["O", 0.8636, 0.8031, 0.219], ["Nb", 0.1003, 0.1179, 0.6639], ["O", 0.8719, 0.3335, 0.8461], ["O", 0.2549, 0.7531, 0.0714], ["O", 0.4434, 0.8735, 0.5243], ["O", 0.1101, 0.2675, 0.3127], ["O", 0.1435, 0.4468, 0.9986], ["O", 0.0337, 0.9667, 0.6187], ["Nb", 0.3407, 0.6137, 0.7796], ["O", 0.1697, 0.7107, 0.3098], ["O", 0.4388, 0.0887, 0.4907], ["O", 0.8083, 0.5733, 0.246], ["O", 0.0134, 0.6412, 0.1803], ["O", 0.1896, 0.9661, 0.9568], ["Nb", 0.7482, 0.7393, 0.3084], ["Nb", 0.2974, 0.862, 0.9617], ["Nb", 0.7501, 0.6069, 0.5815], ["O", 0.1828, 0.2528, 0.7293], ["O", 0.7785, 0.0769, 0.4805], ["O", 0.5271, 0.3251, 0.4954], ["Nb", 0.9293, 0.5042, 0.1976], ["O", 0.6557, 0.3921, 0.9096], ["O", 0.5567, 0.9543, 0.7312], ["Nb", 0.0381, 0.3316, 0.445], ["O", 0.3796, 0.9133, 0.113], ["Nb", 0.2828, 0.3887, 0.0291], ["O", 0.4766, 0.5779, 0.8723], ["O", 0.9102, 0.3344, 0.1909], ["Nb", 0.8992, 0.1896, 0.1142], ["O", 0.2729, 0.7266, 0.86], ["O", 0.6399, 0.1548, 0.8293], ["Nb", 0.4906, 0.5709, 0.2094], ["O", 0.0285, 0.4784, 0.3334], ["O", 0.5047, 0.1053, 0.0029], ["O", 0.4755, 0.4762, 0.3234], ["O", 0.4012, 0.1596, 0.7751], ["O", 0.6545, 0.7467, 0.5998], ["O", 0.3514, 0.2862, 0.3784], ["Nb", 0.3282, 0.3123, 0.7437], ["O", 0.595, 0.5125, 0.1002], ["O", 0.0753, 0.4408, 0.5547], ["O", 0.2754, 0.3334, 0.169], ["Nb", 0.9913, 0.4094, 0.922], ["Nb", 0.5296, 0.4594, 0.96], ["Ga", 0.7392, 0.2669, 0.8837], ["O", 0.3865, 0.5162, 0.08], ["O", 0.0157, 0.2621, 0.0005], ["O", 0.205, 0.1183, 0.1366], ["O", 0.6088, 0.6816, 0.2573], ["O", 0.8837, 0.3044, 0.461], ["O", 0.0375, 0.4997, 0.7977]]}, "run_times": ["r²SCAN and HSE06 on the channel's crystal in our DFT code (8 atoms): 279 s on 16 vCPUs (AMD EPYC).", "melt and quench of the insulator on the channel with PET-MAD, 10 runs (236 atoms): 868 to 1,286 s each on 16 vCPUs (AMD EPYC).", "r²SCAN relaxation of the stack in our DFT code, 10 runs (236 atoms): 397 to 866 s each on 16 vCPUs (AMD EPYC, Intel Xeon).", "melt, quench and vibrations of the glass with PET-MAD, on its energy's gradient, 6 runs (102 atoms): 3,285 to 3,329 s each on 4 vCPUs (AMD EPYC).", "r²SCAN relaxation of the glass in our DFT code, 6 runs (102 atoms): 168 to 467 s each on 16 vCPUs (AMD EPYC, Intel Xeon).", "levels of the glass in our DFT code, once with HSE06 and twice with dielectric-dependent PBE0, 6 runs (102 atoms): 267 to 766 s each on 16 vCPUs (AMD EPYC, Intel Xeon)."]}